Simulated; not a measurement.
{"kind": "the pinning of a ferroelectric domain wall by a point defect", "material": "PbTiO₃", "phase": "the tetragonal perovskite (P4mm), whose non-polar parent is cubic", "condition": "on its own relaxed lattice", "wall": "head-to-tail 90° wall on (101)", "defect": "a vacancy of O, with a charge of +2", "site": "at (0.5, 0.5, 0) of the non-polar parent's cell", "method": "Plane-wave PAW DFT at 0 K, with no applied field and no zero-point energy, in our DFT code, whose builds are named with the runs below. The main method is r²SCAN+rVV10, on whose forces the structures were relaxed. The periodic cell has 260 sites and two walls, and is 37 Å long. Its vectors are held at the clean cell's for each place. The defect repeats every 9.6 Å along the wall, one to 89 Å², and every energy is for that area. A uniform background balances its charge, with no correction. Its images make a charged sheet, whose field can attract a wall that is more polarisable than a domain. One wall was put at 7 places, 1.4 Å apart. At each, the defect began on its own site, wherever the switching had carried that, and its diffusion wasn't searched. Deep in a domain the defect lies 11.3 Å or more from either wall. Each time DFT relaxed it, the learned potential PET-MAD then relaxed 11 shaken copies, and DFT tried the lowest other forms that it found, and those from the wall's other places, if any. These walls slide easily, so each was held in place by one weighted sum of the polar shifts about it, with steps that PET-MAD proposed, and the barriers are read from those seven energies, which makes them lower bounds. At the lowest place the wall was then let go. The values in r²SCAN, PBEsol, LDA and HSE06 are single points on the main method's structures, which tend to agree better than separate relaxations would. In one test such points' barriers in the LDA and HSE06 changed by 15 mJ/m² with the cell's length, which is more than this wall's whole barrier, so those aren't given. Our DFT code's energies are on a shifted 2×2×1 k-mesh, at a cutoff of 540 eV (510 in HSE06). Its search for lower electronic states was on for each of those points, which were closed shells, without spin.", "numerical_checks": "For 55 cases in AlN, GaN and ZnO, a cell of 1.5 or 2 times the area, with longer columns, changed 54 bindings by 0.012 eV on average (7% of their mean size, and 0.15 eV at most, though some under 0.04 eV rose by half or more), and one by 0.22 eV, or 46% (GaN's N vacancy with a charge of +3, which took another form in the wider cell). But the barrier through the defect, less the clean wall's, fell in 46 of the 47 that have one, on average by about 100% of its mean size, and in nine enough to change its sign. For three defects in PbTiO₃, at 2.25 times the area, those two changes were 27% and 87%. For six at HfO₂'s Pbca wall, at twice the area, they were 7% and 104%, and for a charged vacancy the second changed sign. At another of HfO₂'s (010) walls three bindings fell by 8 to 38%, most for a charged vacancy that had held the wall partway through a step. So barriers, and such bindings, hold only for the cell that is named. Other walls of fluorites, and the niobates, hadn't been compared so. In 16 cases VASP's bindings on the same structures differed by 4% on average. Three times as many shaken copies changed none of 15 defects in AlN, HfO₂ and PbTiO₃ by over 1 meV, but shakes can miss a lower form altogether. Only fluorites can have had such starts, and the method says if they did. ", "series": ["The head-to-tail 90° wall on (101), in PbTiO₃, on its own relaxed lattice, with a defect at (0.5, 0.5, 0) of the non-polar parent's cell, in a supercell of 260 sites, changing the defect"], "lab_check": "No measured barrier or binding energy was found, nor any directly measured wall energy, so those are unchecked. The check on walls' widths was missed. In the main method PbTiO₃'s 90° wall has a width 2ξ of 3.5 Å, against 10 to 15 Å imaged at room temperature (65 to 77% less), and its energy of 70 mJ/m² is 40% above an estimate from those images (both as quoted in arXiv:cond-mat/0109257). Its 180° wall on SrTiO₃'s lattice goes from −90% to +90% in 1.4 cells, against 2 to 3 (arXiv:2209.01912). BaTiO₃'s 90° wall couldn't be compared, since its unstrained tetragonal phase is unstable at 0 K. PbTiO₃'s c/a is 1.086 in the main method and 1.167 in plain r²SCAN, against 1.064 at room temperature (2 and 10% more; doi:10.1107/S2052520616005114). Fe paired with an oxygen vacancy pins walls more than Nb does, as the hardening of PZT suggests (PMC5458888).", "doubts": ["Some of these results are doubtful; see the notes after them."], "frame": "The wall lies in the xy plane, with the domain A above it and B below, and a step moves it upwards, so that B grows. From the non-polar parent, A's cations are shifted against its anions towards +x, and B's towards −x, and at a 90° wall both towards +z as well. A row is a line of atoms along x.", "meanings": "The binding energy is how far the lowest of the wall's places lies below the defect deep in the domain that it prefers. It's about zero or negative for a defect that repels the wall. The highest climb is the largest rise from any place to a later one as the wall passes, where steps beyond those calculated are taken to have the clean barrier.", "binding_energy_eV": {"r²SCAN+rVV10": 0.164, "r²SCAN": 0.17, "PBEsol": 0.147, "LDA": 0.092, "HSE06": 0.182}, "energy_deep_in_B_less_that_deep_in_A_eV": {"r²SCAN+rVV10": 0.264, "r²SCAN": 0.265, "PBEsol": 0.265, "LDA": 0.407, "HSE06": 0.311}, "clean_wall's_barrier_eV": {"r²SCAN+rVV10": 0.043, "r²SCAN": 0.047, "PBEsol": 0.047}, "highest_climb_to_pass_the_defect_upwards_and_downwards_eV": {"r²SCAN+rVV10": [0.471, 0.207], "r²SCAN": [0.483, 0.217], "PBEsol": [0.459, 0.194]}, "as_the_wall_passes": {"states": ["defect deep in A", "wall 2.8 Å below the defect", "wall 1.5 Å below the defect", "wall 0.0 Å below the defect", "wall 1.3 Å above the defect", "wall 2.8 Å above the defect", "wall 4.1 Å above the defect", "wall 5.6 Å above the defect", "defect deep in B"], "energies_eV": {"r²SCAN+rVV10": [0.0, -0.133, -0.164, -0.158, -0.048, 0.072, 0.146, 0.17, 0.264], "r²SCAN": [0.0, -0.134, -0.17, -0.163, -0.054, 0.068, 0.146, 0.17, 0.265], "PBEsol": [0.0, -0.117, -0.147, -0.132, -0.024, 0.092, 0.164, 0.185, 0.265], "LDA": [0.0, -0.072, -0.092, -0.039, 0.224, 0.333, 0.407], "HSE06": [0.0, -0.137, -0.182, -0.146, 0.105, 0.224, 0.311]}}, "in_r²SCAN+rVV10": {"clean_wall_energy_mJ_per_m2": 69, "single_domain": {"lattice_Å": {"a": 3.875, "c": 4.21}, "change_of_polarisation_as_the_wall_passes_by_Berry_phases_µC_per_cm2": 142.2}, "deep_in_A": {"a vacancy of O": {"distances_of_the_nearest_counter_ions_from_the_empty_site_Å": [2.47, 2.48, 2.8, 2.8, 2.88, 2.88]}, "furthest_move_of_a_host_atom": "Ti, by 0.69 Å"}, "deep_in_B": {"a vacancy of O": {"distances_of_the_nearest_counter_ions_from_the_empty_site_Å": [2.17, 2.18, 2.77, 2.77, 3.15, 3.15]}, "furthest_move_of_a_host_atom": "Ti, by 0.28 Å"}, "at_the_lowest_of_the_wall's_places": {"a vacancy of O": {"distances_of_the_nearest_counter_ions_from_the_empty_site_Å": [2.23, 2.5, 2.86, 2.86, 2.88, 2.88]}, "furthest_move_of_a_host_atom": "Ti, by 0.40 Å"}}, "from_the_last_filled_level_to_the_first_empty_one_on_the_k-mesh_deep_in_A_deep_in_B_and_at_the_lowest_place_eV": {"r²SCAN+rVV10": [2.22, 2.26, 2.31], "HSE06": [3.09, 3.14, 3.19], "with_the_walls_and_no_defect": {"r²SCAN+rVV10": 2.36, "HSE06": 3.27}}, "structure_in_r²SCAN+rVV10": {"about": "The atoms within 3.9 Å of the defect at the lowest of the wall's places, in Å from it.", "atoms": ["Ti -1.647 0.000 -1.501", "Ti 1.819 0.000 1.720", "O 0.079 0.000 -2.684", "O -1.329 -1.893 -1.370", "O -1.329 1.893 -1.371", "O 1.480 -1.896 1.316", "O 1.480 1.895 1.316", "O 0.187 0.000 2.741", "O -2.798 0.000 -0.027", "O 2.802 0.000 -0.044", "Pb 1.662 2.026 -1.134", "Pb 1.663 -2.026 -1.134", "Pb -1.051 1.980 1.811", "Pb -1.051 -1.981 1.810", "O -2.651 0.000 2.827"]}, "notes_on_the_results": {"doubts": ["The potential steps by 0.14 V at the wall, and the periodic cell distorts that, which can move this charged defect's energies by about 0.14 eV."]}, "run_times": ["r²SCAN+rVV10 relaxation of the unit cell in our DFT code, with starts or steps proposed by the learned potential PET-MAD, and its Berry phases (5 atoms): 31 s on 8 vCPUs (AMD EPYC).", "r²SCAN+rVV10 relaxations and elastic bands of a clean wall in our DFT code, with starts or steps proposed by the learned potential PET-MAD (65 atoms): 1,743 s on 8 vCPUs (AMD EPYC).", "r²SCAN+rVV10 single points in our DFT code, with a search for lower electronic states (65 atoms): 338 s on 8 vCPUs (AMD EPYC).", "r²SCAN+rVV10 relaxations of the clean wall in the defect's cell, in our DFT code, with starts or steps proposed by the learned potential PET-MAD (260 atoms): 1,475 s on 32 vCPUs (AMD EPYC).", "r²SCAN+rVV10 relaxations of the defect with the wall at one place, in our DFT code, with starts or steps proposed by the learned potential PET-MAD, 10 runs (259 atoms): 102 to 1,298 s each on 16 vCPUs (AMD EPYC).", "r²SCAN+rVV10 relaxations in our DFT code, where the defect's forms at the wall's places differed, from each other's (259 atoms): 1,583 s on 16 vCPUs (AMD EPYC).", "r²SCAN+rVV10 single points in our DFT code, with a search for lower electronic states, 2 runs (259 to 260 atoms): 1,454 to 2,570 s each on 16 vCPUs (AMD EPYC).", "r²SCAN single points in our DFT code, with a search for lower electronic states, 2 runs (259 to 260 atoms): 1,357 to 2,400 s each on 16 vCPUs (AMD EPYC).", "PBEsol single points in our DFT code, with a search for lower electronic states, 2 runs (259 to 260 atoms): 357 to 596 s each on 16 vCPUs (AMD EPYC).", "LDA single points in our DFT code, with a search for lower electronic states, 2 runs (259 to 260 atoms): 306 to 573 s each on 16 vCPUs (AMD EPYC).", "HSE06 single points in our DFT code, with a search for lower electronic states, 2 runs (259 to 260 atoms): 188 to 354 s each on one H200."]}